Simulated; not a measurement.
{"material": "amorphous SiO₂/largely crystalline HfO₂ with an oxide layer of 50% La and 50% Na", "family": "dipole layers between amorphous silica and largely crystalline hafnia", "design": {"dopant": "Na", "codopant": "La", "share": 50}, "added_cations_1e14_per_cm2": {"La": 3.63, "Na": 3.63}, "method": "Learned potentials made this structure. NEP89 quenched the two films, and PET-MAD relaxed them, and then, with every mass set to 25 u, melted the middle of the stack at 5000 K, held it at 3200 K for 4.5 ps, cooled it to 1400 K in 9 ps and then to 100 K, and relaxed it. r²SCAN at 500 eV (PAW, Γ point, dipole correction) then relaxed it for up to 12 steps, towards 0.12 eV/Å. Atoms tagged 0 stayed where the potentials put them, and those tagged 2 moved as one body. The undoped stacks' and crystalline oxides' values were calculated beforehand in the DFT code, with the same PAW files. A threshold shift is the vacuum step of a blank, which is the same stack with a layer of HfO₂, less this stack's.", "check_against_measurements": "This method missed its check: for six elements, differences between mean shifts were 0.32 V off, where 0.25 was allowed and predicting no change gives 0.44. That supports a large change's direction, and not its size. The other quantities are unchecked. No measured shift was compared for Na.", "limits": "There is no silicon channel, gate metal or fixed charge, and the layer was put at the interface by hand. The potentials have no explicit long-range electrostatics. PET-MAD's energies favour large dipoles more than r²SCAN's do, so it probably exaggerates differences between layers. The slab's free faces can set its gap. The melt's height is fixed by an assumed volume for each oxide, which the added thickness mostly repeats.", "note": "This is one small glass. Its step scatters from glass to glass by 0.6 to 1.2 V, depending on the layer, so only the mean of many is a prediction. A state's shares are as the DFT code divides it among the atoms, and another division would give other shares.", "zero_of_the_shifts": "The blank only adds HfO₂ to HfO₂, which should shift nothing, yet its vacuum step lies 0.26 ± 0.05 V from that of the stack with no layer, for an unknown cause. So the zero of these shifts is unsure by about that much, and those from the blank were mostly more negative than the measured ones.", "threshold_shift_of_all_cells_V": {"mean": -1.167, "standard_error": 0.083, "cells": 125, "mean_from_the_stack_with_no_layer": -0.897}, "r2SCAN": {"vacuum_step_hafnia_less_silica_eV": 0.574, "slab_gap_eV": 3.61, "highest_filled_state_shares": {"Si": 0.0, "O": 0.94, "Hf": 0.05, "La": 0.01, "Na": 0.0}, "lowest_empty_state_shares": {"Si": 0.3, "O": 0.66, "Hf": 0.0, "La": 0.01, "Na": 0.03}, "threshold_shift_V": -1.815, "largest_force_left_eV_per_angstrom": 0.176, "dopants": {"La": {"effective_coordination_number": 3.94, "oxygen_bond_angstrom": 2.332, "share_of_its_oxygens_on_Si": 0.33, "share_of_its_oxygens_on_Hf": 0.67}, "Na": {"effective_coordination_number": 3.91, "oxygen_bond_angstrom": 2.387, "share_of_its_oxygens_on_Si": 0.47, "share_of_its_oxygens_on_Hf": 0.59}}, "Si_O_Si_bridges": 44, "oxygens_on_one_Si": 8, "O_O_bonds": 0}, "structure_from_the_learned_potentials": {"cell_angstrom": [10.5, 10.5, 29.0], "elements": "Si Si O O O O Si Si O Si Si Si O O Si O O O O O Si Si Si O Si Si O O Si Si O Si O O O O O Si Si O O O O O O O O O O O Si O Si O O O Si O O O Si O O O O O O O O Si Si O O O O O Hf Hf Hf O O O Hf O O O O O Hf O Hf O Hf O O O O Hf O O Hf O Hf Hf Hf O O Hf Hf O Hf O O O O O Hf O O O O O Hf Hf Hf O Hf O Hf O O O O O O Hf O O O O O Hf O Hf O O La O La O Na O Na O Na Na La La O O", "tags": "1110111010001000001010101001111100010000111001100100101001011110011001011121111112121222212121211222122211121122221211122121211222111122222211211111111111111111", "positions_angstrom": [[2.799, 10.425, 12.501], [8.098, 1.079, 9.252], [2.219, 5.793, 9.691], [2.651, 1.291, 7.301], [1.996, 1.265, 13.029], [7.892, 6.792, 12.686], [5.905, 0.025, 12.794], [8.625, 1.405, 6.191], [5.509, 3.111, 13.279], [2.862, 2.906, 7.231], [1.826, 6.92, 8.584], [10.411, 3.842, 6.142], [2.532, 9.193, 13.485], [6.499, 3.457, 7.465], [7.624, 4.631, 7.509], [4.256, 3.054, 6.31], [7.015, 5.874, 6.685], [8.949, 10.359, 5.769], [3.763, 8.073, 10.825], [7.37, 8.236, 5.643], [8.776, 0.268, 11.85], [3.783, 0.12, 7.338], [2.639, 4.254, 10.059], [3.461, 9.398, 6.307], [7.55, 8.137, 11.976], [7.291, 8.768, 8.849], [8.755, 1.414, 7.835], [5.924, 0.658, 14.286], [0.235, 4.348, 11.691], [7.766, 3.959, 10.366], [7.208, 0.699, 12.035], [5.135, 4.275, 12.189], [2.096, 7.242, 5.438], [6.136, 8.044, 7.959], [7.091, 1.838, 5.705], [10.396, 7.927, 18.447], [9.135, 4.276, 7.054], [0.604, 6.722, 5.925], [6.324, 7.329, 6.496], [3.176, 3.6, 8.69], [5.46, 2.668, 15.959], [0.315, 3.382, 13.016], [7.499, 2.443, 9.872], [7.843, 4.937, 9.072], [9.776, 2.42, 5.56], [7.272, 8.027, 10.317], [1.578, 8.339, 9.332], [1.421, 3.504, 6.725], [3.222, 7.095, 7.761], [9.137, 4.129, 11.236], [3.409, 7.758, 6.283], [8.639, 8.682, 7.89], [6.166, 2.278, 14.592], [4.869, 7.239, 5.774], [4.409, 0.265, 12.242], [10.0, 7.893, 5.66], [8.78, 8.806, 6.242], [8.856, 9.152, 12.054], [7.026, 10.352, 9.097], [6.48, 4.402, 11.232], [0.542, 1.823, 13.449], [4.877, 5.708, 12.804], [1.236, 3.647, 10.603], [5.224, 0.85, 7.114], [3.758, 9.966, 8.799], [0.562, 5.828, 12.16], [3.836, 4.052, 11.153], [0.204, 5.249, 5.305], [0.657, 6.54, 7.543], [2.948, 9.133, 9.982], [5.748, 2.313, 6.593], [9.213, 0.582, 10.321], [1.714, 4.773, 17.819], [7.307, 5.951, 15.692], [7.9, 2.607, 23.69], [3.504, 6.389, 19.342], [9.065, 9.201, 17.855], [3.364, 6.236, 16.875], [5.49, 7.876, 19.342], [2.59, 0.883, 18.385], [7.801, 2.134, 17.593], [2.65, 6.112, 23.683], [1.793, 7.847, 19.238], [10.342, 2.61, 23.633], [0.998, 2.61, 20.09], [7.902, 6.106, 23.685], [2.643, 9.611, 23.687], [10.295, 7.862, 21.676], [9.046, 7.859, 23.262], [2.636, 2.518, 16.156], [6.46, 9.607, 22.162], [9.041, 4.921, 18.919], [9.047, 0.856, 23.265], [1.022, 6.105, 20.085], [7.573, 4.354, 21.873], [0.093, 0.093, 17.204], [7.364, 8.202, 18.249], [3.794, 0.858, 23.263], [5.046, 0.857, 21.678], [7.575, 0.854, 21.876], [4.064, 2.491, 17.439], [5.046, 7.856, 21.676], [3.794, 7.86, 23.26], [3.796, 4.359, 23.264], [4.025, 0.446, 19.747], [6.168, 9.81, 20.04], [4.199, 7.152, 15.211], [1.21, 6.112, 22.156], [7.12, 1.072, 19.179], [4.711, 4.495, 17.708], [6.46, 6.106, 22.161], [7.574, 7.858, 21.874], [5.046, 4.357, 21.68], [10.297, 0.858, 21.677], [1.243, 9.695, 20.024], [10.343, 6.111, 23.63], [9.23, 1.477, 16.326], [6.588, 2.688, 20.059], [2.222, 5.358, 15.302], [2.324, 7.862, 21.868], [2.325, 0.861, 21.871], [5.256, 0.901, 18.22], [6.459, 2.604, 22.163], [0.634, 0.92, 19.023], [1.207, 9.611, 22.157], [8.315, 10.143, 16.179], [4.447, 4.704, 19.729], [10.338, 9.611, 23.632], [1.21, 2.61, 22.159], [2.649, 2.611, 23.688], [0.03, 2.608, 17.717], [5.105, 7.268, 17.506], [3.728, 9.01, 19.465], [7.766, 2.575, 14.717], [5.085, 9.607, 23.63], [9.047, 4.355, 23.26], [5.091, 2.607, 23.636], [5.092, 6.111, 23.636], [7.895, 9.607, 23.695], [2.325, 4.36, 21.873], [6.15, 5.995, 19.964], [0.341, 4.351, 19.296], [10.296, 4.356, 21.674], [1.123, 3.828, 16.14], [0.298, 1.884, 15.029], [2.286, 7.796, 17.309], [6.311, 7.944, 15.736], [9.675, 4.32, 15.803], [2.957, 6.81, 13.394], [9.838, 0.928, 12.826], [2.088, 9.968, 16.207], [3.832, 2.802, 19.524], [0.293, 8.024, 11.363], [6.308, 8.922, 12.767], [8.985, 6.937, 19.99], [5.254, 6.625, 10.178], [8.488, 4.892, 14.04], [7.4, 4.498, 17.529], [2.196, 10.187, 10.991], [8.981, 0.175, 19.217]]}, "structure_after_r2SCAN": {"cell_angstrom": [10.5, 10.5, 29.0], "elements": "Si Si O O O O Si Si O Si Si Si O O Si O O O O O Si Si Si O Si Si O O Si Si O Si O O O O O Si Si O O O O O O O O O O O Si O Si O O O Si O O O Si O O O O O O O O Si Si O O O O O Hf Hf Hf O O O Hf O O O O O Hf O Hf O Hf O O O O Hf O O Hf O Hf Hf Hf O O Hf Hf O Hf O O O O O Hf O O O O O Hf Hf Hf O Hf O Hf O O O O O O Hf O O O O O Hf O Hf O O La O La O Na O Na O Na Na La La O O", "tags": "1110111010001000001010101001111100010000111001100100101001011110011001011121111112121222212121211222122211121122221211122121211222111122222211211111111111111111", "positions_angstrom": [[2.797, 10.683, 12.376], [8.066, 1.103, 9.246], [2.246, 5.809, 9.674], [2.651, 1.291, 7.301], [2.013, 1.535, 12.863], [7.778, 6.98, 12.673], [5.846, 0.232, 12.702], [8.625, 1.405, 6.191], [5.368, 3.2, 13.236], [2.862, 2.906, 7.231], [1.826, 6.92, 8.584], [10.411, 3.842, 6.142], [2.594, 9.508, 13.427], [6.499, 3.457, 7.465], [7.624, 4.631, 7.509], [4.256, 3.054, 6.31], [7.015, 5.874, 6.685], [8.949, 10.359, 5.769], [3.691, 8.152, 10.859], [7.37, 8.236, 5.643], [8.772, 0.459, 11.872], [3.783, 0.12, 7.338], [2.518, 4.24, 10.029], [3.461, 9.398, 6.307], [7.503, 8.334, 11.969], [7.291, 8.768, 8.849], [8.755, 1.414, 7.835], [5.762, 0.77, 14.232], [0.074, 4.467, 11.556], [7.633, 3.947, 10.347], [7.205, 0.907, 12.053], [4.954, 4.298, 12.114], [2.096, 7.242, 5.438], [6.136, 8.044, 7.959], [7.091, 1.838, 5.705], [10.383, 8.77, 18.371], [9.135, 4.276, 7.054], [0.604, 6.722, 5.925], [6.324, 7.329, 6.496], [3.176, 3.6, 8.69], [5.288, 2.829, 15.898], [0.373, 3.627, 12.923], [7.381, 2.447, 9.802], [7.843, 4.937, 9.072], [9.776, 2.42, 5.56], [7.303, 8.078, 10.321], [1.564, 8.362, 9.294], [1.421, 3.504, 6.725], [3.222, 7.095, 7.761], [8.956, 4.084, 11.28], [3.409, 7.758, 6.283], [8.639, 8.682, 7.89], [5.999, 2.39, 14.562], [4.869, 7.239, 5.774], [4.404, 0.513, 12.038], [10.0, 7.893, 5.66], [8.78, 8.806, 6.242], [8.804, 9.336, 12.092], [7.026, 10.352, 9.097], [6.29, 4.402, 11.114], [0.576, 2.078, 13.376], [4.757, 5.778, 12.625], [1.027, 3.726, 10.417], [5.224, 0.85, 7.114], [3.758, 9.966, 8.799], [0.32, 6.0, 11.812], [3.624, 3.957, 11.185], [0.204, 5.249, 5.305], [0.657, 6.54, 7.543], [2.896, 9.188, 9.974], [5.748, 2.313, 6.593], [9.194, 0.674, 10.315], [1.694, 5.432, 17.653], [7.234, 6.316, 15.682], [7.872, 3.368, 23.527], [3.42, 7.068, 19.173], [8.958, 9.923, 17.745], [3.28, 6.86, 16.755], [5.476, 8.612, 19.194], [2.414, 1.696, 18.131], [7.71, 2.726, 17.514], [2.623, 6.872, 23.521], [1.81, 8.6, 19.068], [10.314, 3.371, 23.47], [0.957, 3.339, 19.96], [7.874, 6.866, 23.522], [2.616, 10.372, 23.524], [10.268, 8.623, 21.513], [9.019, 8.62, 23.1], [2.592, 3.285, 15.923], [6.432, 10.368, 22.0], [9.085, 5.692, 18.768], [9.02, 1.617, 23.102], [0.996, 6.874, 19.919], [7.545, 5.114, 21.71], [-0.079, 0.819, 17.159], [7.306, 8.766, 18.016], [3.766, 1.619, 23.1], [5.018, 1.618, 21.515], [7.547, 1.615, 21.714], [3.904, 3.118, 17.352], [5.019, 8.617, 21.513], [3.766, 8.62, 23.097], [3.769, 5.12, 23.101], [3.534, 1.186, 19.674], [6.323, 10.39, 19.911], [4.263, 7.436, 15.049], [1.183, 6.872, 21.994], [6.933, 1.76, 19.122], [4.628, 5.118, 17.561], [6.432, 6.866, 21.999], [7.546, 8.619, 21.712], [5.018, 5.118, 21.517], [10.27, 1.619, 21.514], [1.394, 10.584, 19.865], [10.315, 6.872, 23.467], [9.108, 2.159, 16.128], [6.53, 3.506, 19.871], [1.959, 6.035, 15.167], [2.296, 8.623, 21.706], [2.298, 1.622, 21.708], [5.047, 1.587, 18.33], [6.432, 3.365, 22.0], [0.356, 1.689, 18.939], [1.18, 10.372, 21.994], [8.24, 10.727, 16.018], [4.356, 5.393, 19.593], [10.31, 10.372, 23.469], [1.183, 3.371, 21.996], [2.621, 3.372, 23.526], [-0.026, 3.329, 17.629], [4.938, 8.049, 17.363], [3.711, 9.736, 19.311], [7.586, 2.724, 14.598], [5.057, 10.368, 23.467], [9.02, 5.116, 23.097], [5.063, 3.368, 23.474], [5.065, 6.872, 23.473], [7.868, 10.368, 23.532], [2.297, 5.121, 21.71], [6.097, 6.698, 19.777], [0.363, 5.104, 19.172], [10.269, 5.117, 21.511], [1.029, 4.42, 16.014], [0.368, 2.095, 14.948], [2.224, 8.456, 17.141], [6.34, 8.423, 15.684], [9.508, 4.365, 15.526], [2.944, 7.137, 13.29], [9.861, 1.163, 12.768], [1.842, 10.752, 16.054], [3.667, 3.53, 19.448], [0.061, 8.101, 11.143], [6.225, 9.125, 12.656], [9.004, 7.678, 19.833], [5.264, 6.704, 10.436], [8.086, 5.094, 13.993], [7.301, 5.089, 17.711], [2.158, 10.314, 10.9], [8.855, 0.87, 19.154]]}, "run_times": ["melt and quench of 2 cells with the learned potential PET-MAD, 64 runs (160 atoms): 2,275 to 6,032 s each on 4 vCPUs (AMD EPYC, Intel Xeon).", "r²SCAN relaxation, 125 runs (160 atoms): 146 to 963 s each on 16 vCPUs (AMD EPYC, Intel Xeon).", "HSE06 single point, 4 runs (160 atoms): 442 to 851 s each on 16 vCPUs (AMD EPYC, Intel Xeon)."]}